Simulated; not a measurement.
{"formula": "LiTl2CoF6", "space_group": "Immm", "property": "refractive index and optical absorption", "method": {"name": "r²SCAN+U by independent particles, moved to HSE06's gap, without excitons, local fields, phonons or spin–orbit coupling", "program": "dft", "known_error": "We have no test on magnets, and in our tests on 54 other crystals with direct gaps over 1.2 eV, it missed the refractive index measured below the gap by 3% on average."}, "notes": ["In a magnet one shift for all transitions is crude, and those within an ion's own shell, which colour many such crystals, are missing. If p, d or f levels of Tl form a band edge, spin–orbit coupling mixes them, which can brighten a weak or forbidden transition, though not one that parity forbids, and can shrink the spread between polarisations.", "The onsets share the error of HSE06's gap. In our tests on 44 magnetic insulators of 3d metals, HSE06 missed the measured gap, mostly an edge of absorption, by 0.7 eV on average, and was usually too wide.", "The remaining notes are on the crystal's structure and ground state.", "In our tests on five chlorides and bromides, the gap in r²SCAN with a U was up to 1.5 eV too narrow. We have tested no fluoride, whose gap may be several eV too narrow.", "r²SCAN+U can choose the wrong magnetic order, or give one to a crystal that really has none.", "With a U, an order of the d orbitals can distort a crystal far more than it really does."], "caution": "The crystal's structure or ground state is in some doubt; see the notes after the results.", "values": {"refractive_index_at_long_wavelengths": 1.87, "electronic_permittivity": 3.5, "refractive_index_at_589_nm": 2.1, "refractive_index_at_589_nm_by_polarisation": {"along a": 2.02, "along b": 2.25, "along c": 2.03}, "abbe_number": null, "onset_of_direct_absorption_at_1_per_μm_eV": 2.15, "onset_above_band_gap_eV": 0.18, "onset_of_direct_absorption_at_10_per_μm_eV": 2.41, "direct_absorption_at_589_nm_per_μm": 0.16, "efficiency_of_an_ideal_solar_cell_0.5_μm_thick_by_direct_absorption_percent": 17.5}, "structure": {"cell": {"a": 5.798, "b": 5.829, "c": 8.171}, "sites": [["Li", "2a", 0, 0, 0], ["Tl", "4j", 0.5, 0, 0.2508], ["Co", "2c", 0.5, 0.5, 0], ["F", "4i", 0, 0, 0.2586], ["F", "8n", 0.2692, 0.2629, 0]], "relaxed_in": "r²SCAN+U (U = 2.3 eV on Co)", "starting_structure": "a calculated one from the Open Quantum Materials Database"}, "ground_state": {"method": "r²SCAN+U", "program": "dft", "energy_above_hull_meV_per_atom": 47, "magnetic_order": "antiferromagnetic"}, "notes_on_the_results": {"notes": ["Every transition is moved up by 1.00 eV, which makes the least direct gap 2.07 eV, as in HSE06. The band gap in HSE06 is 1.97 eV, and without phonons nothing is absorbed between the two.", "The transition across r²SCAN+U's least direct gap is forbidden or nearly so: its Kane energy 2|p|²/m is under 0.01 eV. No transition at that point up to 3.0 eV higher has a mean Kane energy of 1 eV.", "Some polarisation reaches 1 per μm at 2.13 eV, and at 2.22 eV all of them do, a spread of 0.09 eV. By axis, it is first reached at 2.17 eV along a, 2.13 eV along b and 2.22 eV along c.", "Up to 9 eV, the mean ε₂, smoothed by 0.1 eV, has peaks of 1.4 at 2.4 eV, 1.5 at 4.7 eV, 5.0 at 7.3 eV and 3.6 at 8.4 eV.", "Light of 589 nm lies above the direct gap, so the index there is the real part of a complex one, which we haven't tested and which can change fast with the wavelength. The mean index doesn't rise from 656 nm to 486, where it is 1.98 and 1.84, so it has no Abbe number.", "Sunlight (AM1.5G) offers 15.2 mA/cm² above the band gap of 1.97 eV, of which a film 500 nm thick on a mirror, with no reflection at its front, absorbs 11.4 by direct transitions. With only the radiative loss of a perfect absorber with that gap, a film's efficiency would be 17.5%.", "The remaining notes are on the crystal's structure and ground state.", "The crystal's structure is within 0.1 Å of space group Fm-3m.", "The crystal's relaxation began in space group Fm-3m with 10 atoms in the primitive cell, and didn't keep that symmetry.", "Another structure of this formula, one from OQMD in space group R-3m, lies 7 meV per atom below the crystal."]}, "run_times": {"this_property": ["HSE06 single point with band energies (20 atoms, 24 k-points, bands at 5 k-points, spin-polarised): 30 s on 16 vCPUs (Intel Xeon).", "r²SCAN+U single point with independent-particle optics (20 atoms, 150 k-points, 75-point k-mesh for the optics, 158 bands, k·p interpolation between the k-points, spin-polarised): 69 s on 16 vCPUs (Intel Xeon).", "r²SCAN+U single point with independent-particle optics (20 atoms, 150 k-points, 1 k-point for the optics, 36 empty bands, spin-polarised): 45 s on 16 vCPUs (Intel Xeon).", "Together these used 38 vCPU-minutes."]}}